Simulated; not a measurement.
{"formula": "La9Y2Sc", "space_group": "P4/mmm", "property": "orbital make-up of the electronic states", "method": {"name": "r²SCAN, with Löwdin's projections of the states", "program": "our DFT code", "known_error": "In our tests on 61 crystals, our DFT code and VASP agreed within 0.05 eV on a centre and 1 point on a share nine times in ten, but another choice of orbitals often changes a share by 10 to 60% of itself, and typically moves a centre by 0.1 eV, or by 0.3 for an early metal's d and 0.7 for a metal's p."}, "notes": ["Our DFT code projects the states on free atoms' orbitals, made orthogonal by Löwdin's method, and our own script averages over energy, so counts and shares are approximate.", "The remaining notes are on the crystal's structure and ground state.", "r²SCAN can give a metal moments that are too large, or that the real one lacks, and can choose the wrong order."], "values": {"filled_shells": null, "shares_at_the_fermi_level_percent": null}, "structure": {"cell": {"a": 5.274, "c": 15.853}, "sites": [["La", "1a", 0, 0, 0], ["La", "2e", 0, 0.5, 0.5], ["La", "2g", 0, 0, 0.3309], ["La", "4i", 0, 0.5, 0.1623], ["Y", "2h", 0.5, 0.5, 0.3314], ["Sc", "1c", 0.5, 0.5, 0]], "relaxed_in": "r²SCAN", "starting_structure": "a calculated one from the Alexandria database"}, "ground_state": {"method": "r²SCAN", "program": "our DFT code", "energy_above_hull_meV_per_atom": 9, "magnetic_order": "antiferromagnetic"}, "notes_on_the_results": {"notes": ["A run for this analysis departs from the ground state's: the energy differs by over 25 meV per atom and a moment differs by 0.47 μB. So one of the two isn't converged, or they are in different states. For that reason its figures, which follow, don't count as the crystal's values. Filled states per atom, of the shells that this analysis covers, with their centre, and in brackets their mean energies around the 10% and the 90% mark: La 5d, 2.4 electrons at −0.85 eV (−1.80 to −0.19); La 4f, 0.1 electrons at −0.50 eV (−1.28 to −0.08); Y 4d, 1.7 electrons at −0.76 eV (−1.44 to −0.17); Sc 3d, 1.5 electrons at −0.64 eV (−1.29 to −0.13). Energies are from the Fermi level, and states are counted down to −12 eV, or −17 for La 5d, Y 4d and Sc 3d. A shell may have gaps between its marks, and a little weight in a distant band can pull either one far out. The d shells of La, Y and Sc are wide enough to take in part of their neighbours' states, so their counts can be too high. The f shell of La is empty in the free atom, so what is counted in it is mixed in from other states, and depends much on the projection.", "A run for this analysis departs from the ground state's: the energy differs by over 25 meV per atom and a moment differs by 0.47 μB. So one of the two isn't converged, or they are in different states. For that reason its figures, which follow, don't count as the crystal's values. States at the Fermi level, per eV and per atom of each element: La 5d 0.735, La 4f 0.073, Y 4d 0.672 and Sc 3d 0.756. So the states there are 64% La 5d, 6% La 4f, 13% Y 4d, 7% Sc 3d and 9% in other orbitals. The d shells of La, Y and Sc are wide enough to take in part of their neighbours' states, so their shares can be too high. The f shell of La is empty in the free atom, so its share depends much on the projection. All the states, of both spins, per eV and atom: 0.858 at the Fermi level. Below it they average 1.408 over 0.3 eV and 1.555 over 1.5 eV, and above it 1.423 and 1.774. Averaged over about 0.1 eV, the curve that gives those means has 1.364 at its own Fermi level, so the figures at the Fermi level depend much on how the states are smeared and sampled. Within 1.5 eV of the Fermi level, and averaged over about 0.1 eV, that density is highest (2.28) at +0.95 eV. It is lowest (1.06) at the lower end of that range."]}, "run_times": {"this_property": ["Our DFT code, r²SCAN single point with density of states, 4 runs (24 atoms, 405-point k-mesh for the density of states, spin-polarised): from 2.2 min (75 k-points) to 5.1 min (196 k-points) on 16 vCPUs (AMD EPYC), summing to 15 min."]}}